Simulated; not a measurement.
{"formula": "Y4IrAl", "space_group": "F-43m", "property": "orbital make-up of the electronic states", "method": {"name": "r²SCAN, with Löwdin's projections of the states", "program": "our DFT code", "known_error": "In our tests on 61 crystals, our DFT code and VASP agreed within 0.05 eV on a centre and 1 point on a share nine times in ten, but another choice of orbitals often changes a share by 10 to 60% of itself, and typically moves a centre by 0.1 eV, or by 0.3 for an early metal's d and 0.7 for a metal's p."}, "notes": ["Our DFT code projects the states on free atoms' orbitals, made orthogonal by Löwdin's method, and our own script averages over energy, so counts and shares are approximate.", "A shell's centre is the mean energy of the middle 80% of its filled states, over all its element's atoms, and its marks are the means around their 10% and 90% points. Its count includes its share of the bonds, so a formally empty shell has one too.", "Energies are from the Fermi level, and states are counted down to −12 eV, or −17 for Y 4d and Al 3p. A shell may have gaps between its marks, so its centre is a mean and needn't be a level. Weight in a distant band can pull a mark far out, and the centre too.", "Densities of states are of both spins, and are converged to about 5%, except beside narrow peaks and in dips. Those at the Fermi level are averaged over about 0.1 eV, so beside a steep edge they take in its tail.", "The rest of the states lies in shells that aren't named, such as most elements' outer s, or in no orbital, as between the atoms. Most metals' empty p shells aren't projected on, so their neighbours' counts and shares take in part of that weight.", "The d shell of Y is wide enough to take in part of the neighbours' states, so its weight in the filled states and at the Fermi level can be too high.", "These states are calculated without spin–orbit coupling, which would split Ir 5d."], "values": {"filled_shells": {"Y 4d": {"electrons_per_atom": 2.0, "centre_eV": -1.69, "lower_mark_eV": -3.8, "upper_mark_eV": -0.3}, "Ir 5d": {"electrons_per_atom": 8.1, "centre_eV": -2.79, "lower_mark_eV": -3.4, "upper_mark_eV": -1.9}, "Al 3p": {"electrons_per_atom": 2.4, "centre_eV": -2.09, "lower_mark_eV": -5.1, "upper_mark_eV": -0.5}}, "states_at_the_fermi_level_per_eV_per_atom": 0.64, "mean_states_per_eV_per_atom_in_ranges_from_the_fermi_level": {"−1.5 to 0 eV": 0.69, "−0.3 to 0 eV": 0.59, "0 to 0.3 eV": 0.72, "0 to 1.5 eV": 0.88}, "shares_at_the_fermi_level_percent": {"Y 4d": 72, "Al 3p": 8, "Ir 5d": 4, "the rest": 15}, "states_at_the_fermi_level_per_eV_per_atom_of_its_element": {"Y 4d": 0.69, "Ir 5d": 0.17, "Al 3p": 0.32}}, "structure": {"cell": {"a": 13.536}, "sites": [["Y", "16e", 0.1008, 0.1008, 0.1008], ["Y", "24f", 0.3108, 0, 0], ["Y", "24g", 0.5558, 0.25, 0.25], ["Ir", "16e", 0.891, 0.891, 0.891], ["Al", "16e", 0.3275, 0.3275, 0.3275]], "relaxed_in": "r²SCAN", "starting_structure": "a calculated one from the Alexandria database"}, "ground_state": {"method": "r²SCAN", "program": "our DFT code", "energy_above_hull_meV_per_atom": 0, "magnetic_order": "none"}, "notes_on_the_results": {"notes": ["Within 1.5 eV of the Fermi level the density of states, per eV and atom and averaged over about 0.1 eV, is highest (1.25) at the upper end of that range. Within 1.5 eV of the Fermi level it is lowest (0.30) at −1.45 eV."]}, "run_times": {"this_property": ["Our DFT code, r²SCAN single point with density of states (24 atoms, 5×5×5 k-mesh, 9×9×9 k-mesh for the density of states): 56 s on 16 vCPUs (AMD EPYC)."]}}